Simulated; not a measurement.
{"title": "Cd dissolved in AuAl₂", "series": ["Cd in intermetallic compounds, on a host atom's site", "Guests in AuAl₂, on the Al site", "Guests in AuAl₂, on the Au site"], "method": "Plane-wave PAW DFT in our DFT code, in a neutral periodic cell of the ideal crystal, of fixed size, at 0 K, with no zero-point energy or spin–orbit coupling. The learned potential PET-MAD-S 1.6 proposed starting structures, and gives none of the values. r²SCAN relaxed them with quicker settings: a 2×2×2 k-mesh, a smearing of 0.2 eV, coarser grids, larger cores for a host's late metals, and plane waves that fade out around 390 eV. r²SCAN's energies are single points at those structures, on a 6×6×6 mesh (interpolated from a coarser one) with that cutoff at 450 eV and a search for lower electronic and magnetic states, and are extrapolated from a smearing of 0.1 eV to none. PBEsol, RPBE and optB86b-vdW gave single points on the coarse mesh, with spin only where r²SCAN has moments and with those structures stretched to each one's own lattice, and take r²SCAN's correction for the mesh.", "definitions": "A solution energy is that of putting one guest atom in the crystal, and is positive where that costs energy. The guest comes from hexagonal close-packed Cd. A removed host atom goes to a reservoir at either of two limits. Each is where the host meets that pure element (face-centred cubic Au; face-centred cubic Al) or, if that comes first, where the other element's vacancies cost nothing. Each method has its own limits, which are named as in r²SCAN. These are outer bounds, which ignore antisites, the host's other compounds and any that the guest would form. A relaxation volume is by how much the defect would swell a free crystal, from the cell's pressure. The strain energy is roughly what that swelling would take off the solution energy, and hasn't been taken off. A route's highest saddle includes the making of any vacancy, and so is its activation energy in equilibrium, along its easiest direction. Routes and sites that aren't listed aren't compared, and may be lower.", "known_errors": "These solution energies haven't been checked against measurements. In compounds, activation energies were on average 51% off the measured ones, and 9 of 10 were too high. That misses our mark for the values. In tests, a final mesh 1.6 times as dense moved 9 solution energies by 0.03 eV on average (0.9% of their size, and 0.06 eV at most). Cells of twice the size moved 15 solution energies by 0.05 eV on average (1.4% of their size, and 0.19 eV at most). VASP in our DFT code's place moved 9 solution energies by 0.01 eV on average (0.3% of their size, and 0.03 eV at most).", "host": {"name": "AuAl₂", "structure": "fluorite", "space_group": "Fm-3m (225)", "r²SCAN lattice constants, Å": [6.012, 6.012, 6.012], "r²SCAN bulk modulus, GPa": 118, "supercell": "96 sites, at least 12.02 Å from their images", "formation energy, eV per atom": {"r²SCAN": -0.48, "PBEsol": -0.45, "RPBE": -0.42, "optB86b-vdW": -0.44}, "r²SCAN mean Bader charges, e": {"Au": -3.81, "Al": 1.9}, "r²SCAN chemical potentials, in eV from the pure elements'": {"Au-rich": {"Au": 0.0, "Al": -0.73}, "Al-rich": {"Au": -1.45, "Al": 0.0}}}, "sites": {"on the Au site": {"solution energy, eV": {"against pure Au": {"r²SCAN": 2.21, "PBEsol": 2.12, "RPBE": 2.22, "optB86b-vdW": 2.13}, "Au-rich": {"r²SCAN": 2.21, "PBEsol": 2.12, "RPBE": 2.22, "optB86b-vdW": 2.13}, "Al-rich": {"r²SCAN": 0.76, "PBEsol": 0.77, "RPBE": 0.96, "optB86b-vdW": 0.81}}, "agreement": "r²SCAN, PBEsol, RPBE and optB86b-vdW put its value against pure Au from 2.12 to 2.22 eV, a spread of 5% of r²SCAN's value.", "in r²SCAN": {"guest's nearest atoms' distances, Å": {"Al": [2.69, 2.69, 2.69, 2.69, 2.69, 2.69, 2.69, 2.69]}, "guest's Bader charge, e": -2.36, "guest's Bader volume, Å³": 33.3, "guest's moment, μB": 0.0, "relaxation volume, Å³": 5.8, "those distances in the perfect crystal, Å": {"Al": [2.6, 2.6, 2.6, 2.6, 2.6, 2.6, 2.6, 2.6]}, "guest's distance from the site, Å": 0.0, "largest move of a host atom, Å": 0.09, "strain energy of the fixed cell, eV": 0.01, "atoms around the guest (x y z from it, Å)": "Al 1.55 1.55 1.55; Al -1.55 1.55 1.55; Al 1.55 1.55 -1.55; Al -1.55 -1.55 1.55; Al -1.55 -1.55 -1.55; Al 1.55 -1.55 -1.55; Al -1.55 1.55 -1.55; Al 1.55 -1.55 1.55"}}, "on the Al site": {"solution energy, eV": {"against pure Al": {"r²SCAN": 0.85, "PBEsol": 0.73, "RPBE": 0.69, "optB86b-vdW": 0.73}, "Au-rich": {"r²SCAN": 0.12, "PBEsol": 0.05, "RPBE": 0.07, "optB86b-vdW": 0.07}, "Al-rich": {"r²SCAN": 0.85, "PBEsol": 0.73, "RPBE": 0.69, "optB86b-vdW": 0.73}}, "agreement": "r²SCAN, PBEsol, RPBE and optB86b-vdW put its value against pure Al from 0.69 to 0.85 eV, a spread of 19% of r²SCAN's value.", "in r²SCAN": {"guest's nearest atoms' distances, Å": {"Au": [2.73, 2.73, 2.73, 2.73], "Al": [3.01, 3.01, 3.01, 3.01, 3.01, 3.01]}, "guest's Bader charge, e": 0.27, "guest's Bader volume, Å³": 19.2, "guest's moment, μB": 0.0, "relaxation volume, Å³": 7.1, "those distances in the perfect crystal, Å": {"Au": [2.6, 2.6, 2.6, 2.6], "Al": [3.01, 3.01, 3.01, 3.01, 3.01, 3.01]}, "guest's distance from the site, Å": 0.0, "largest move of a host atom, Å": 0.13, "strain energy of the fixed cell, eV": 0.01, "atoms around the guest (x y z from it, Å)": "Au -1.58 1.58 -1.58; Au -1.58 -1.58 1.58; Au 1.58 -1.58 -1.58; Au 1.58 1.58 1.58; Al -3.01 0.00 0.00; Al 0.00 0.00 -3.01; Al 0.00 -3.01 0.00; Al 0.00 3.01 0.00; Al 0.00 0.00 3.01; Al 3.01 0.00 0.00"}}}, "compared": {"Au-rich": {"lowest of these sites": {"r²SCAN": "Al site", "PBEsol": "Al site", "RPBE": "Al site", "optB86b-vdW": "Al site"}, "each route's highest saddle over the guest on its lowest site, eV": {"by Al vacancies": {"r²SCAN": 2.17, "PBEsol": 2.16, "RPBE": 1.67, "optB86b-vdW": 1.93}}}, "Al-rich": {"lowest of these sites": {"r²SCAN": "Au site", "PBEsol": "Al site", "RPBE": "Al site", "optB86b-vdW": "Al site"}, "each route's highest saddle over the guest on its lowest site, eV": {"by Al vacancies": {"r²SCAN": 2.98, "PBEsol": 2.83, "RPBE": 2.3, "optB86b-vdW": 2.59}}}}, "run_times": ["r²SCAN relaxation of the perfect supercell, in our DFT code (96 atoms): 43 s on 16 vCPUs (AMD EPYC).", "r²SCAN single points at the full cutoff, on the fine mesh with a search for lower electronic states, and on the coarse mesh, in our DFT code, 3 runs (96 atoms): 25 to 26 s each on one H100.", "single points in PBEsol, RPBE, optB86b-vdW, in our DFT code, 3 runs (96 atoms): 9 to 14 s each on one H100.", "relaxations of a reference crystal or molecule in each functional, in our DFT code, 8 runs (1 to 3 atoms): 5 to 22 s each on 8 vCPUs (AMD EPYC, Intel Xeon, Intel Xeon 6975P-C, Intel Xeon Platinum 8488C).", "a search for single sites' forms with the learned potential PET-MAD-S 1.6, which only proposes structures, 2 runs (96 atoms): 56 s each on 4 vCPUs (AMD EPYC).", "r²SCAN relaxations of one site, in our DFT code, 2 runs (96 atoms): 44 to 46 s each on 8 vCPUs (AMD EPYC 9755)."]}